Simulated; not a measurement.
{"formula": "C4HN5", "space_group": "P2_1/c", "property": "band gap under pressure", "method": {"name": "r²SCAN+rVV10, from cells of slightly less and more volume with the shape and atoms relaxed, at 0 K", "program": "dft", "known_error": "In our tests of r²SCAN on nine mostly stiff crystals without moments, the gap's dE/d ln V was on average 1.0 eV from the measured one and its dE/dP 7 meV per GPa, though a soft crystal's error per GPa can be many times that."}, "notes": ["Its molecules, chains or layers are only weakly bound to one another, so the modulus, and any slope per GPa, is rough.", "The remaining notes are on the crystal's structure and ground state.", "In a crystal of molecules, the gap in r²SCAN+rVV10 was typically 35 to 45% narrower than by G₀W₀ in our tests."], "structure": {"cell": {"a": 5.981, "b": 10.77, "c": 7.503, "beta": 93.9}, "sites": [["C", "4e", 0.0213, 0.1514, 0.3195], ["C", "4e", 0.1801, 0.7074, 0.2491], ["C", "4e", 0.1972, 0.0955, 0.2319], ["C", "4e", 0.2278, 0.0811, 0.0484], ["H", "4e", 0.3504, 0.0689, 0.6281], ["N", "4e", 0.0732, 0.1439, 0.4957], ["N", "4e", 0.2519, 0.0704, 0.8978], ["N", "4e", 0.2672, 0.0869, 0.5071], ["N", "4e", 0.3456, 0.7475, 0.8045], ["N", "4e", 0.3506, 0.0552, 0.3568]], "relaxed_in": "r²SCAN+rVV10", "starting_structure": "a measured one from the Crystallography Open Database"}, "values": {"gap_slope_with_pressure_meV_per_GPa": -125, "gap_slope_with_log_volume_eV": 1.8, "least_direct_gap_slope_with_log_volume_eV": 1.8, "hydrostatic_bulk_modulus_GPa": 14.3}, "ground_state": {"method": "r²SCAN+rVV10", "program": "dft", "energy_above_hull_meV_per_atom": 453, "band_gap_eV": 4.19, "magnetic_order": "none"}, "notes_on_the_results": {"notes": ["With 2% less and more volume (steps of 0.02 in ln V), and the shape and atoms relaxed, the pressure changes by +0.31 and −0.26 GPa, which is a bulk modulus of 14.3 GPa. Each 1% of volume changes a by 0.19%, b by 0.70% and c by 0.12%, and the angles too.", "The r²SCAN+rVV10 gap changes by −36 meV when squeezed and by +36 meV when stretched, so dE/d ln V is 1.80 eV and dE/dP is −125.2 meV per GPa.", "The gap stays direct, so the least direct gap has nearly the same slope.", "The remaining notes are on the crystal's structure and ground state.", "Its volume ends 5% smaller than in the measured structure from which it began. The calculation leaves out thermal and zero-point expansion."]}, "run_times": {"this_property": ["r²SCAN+rVV10 relaxation in a fixed cell, 7 runs (40 atoms, 80 k-points): from 16 s (1 step) to 92 s (8 steps) on 16 vCPUs (Intel Xeon), summing to 6.3 min.", "r²SCAN+rVV10 single point with band energies, 3 runs (40 atoms, 24 k-points, bands at 30 k-points): 10 to 19 s each on 16 vCPUs (Intel Xeon), summing to 44 s.", "Together these used 1.9 vCPU-hours."]}}